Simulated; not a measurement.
{"formula": "C7H14N4O3", "space_group": "P-1", "property": "spin–orbit splittings at the band edges", "method": {"name": "r²SCAN with spin–orbit coupling", "program": "dft", "known_error": "In our tests on 11 semiconductors with no atom heavier than tellurium, r²SCAN's split-off energies were typically 5% under the measured ones (in Carrier and Wei, arXiv:cond-mat/0403409), while its gaps are usually too narrow, and its spin splittings have had only one test against measurement (Sakano et al., arXiv:1205.3005)."}, "notes": ["The bands, and so the gap, were made self-consistent with spin–orbit coupling, with no atom moved.", "The crystal has an inversion, which with time reversal keeps every level twofold, so no band's spins are split.", "Coordinates of k are in the reciprocal axes of the conventional cell.", "The remaining notes are on the crystal's structure and ground state.", "In a crystal of molecules, the gap in r²SCAN+rVV10 was typically 35 to 45% narrower than by G₀W₀ in our tests."], "structure": {"cell": {"a": 7.887, "b": 8.231, "c": 8.585, "alpha": 103.66, "beta": 105.26, "gamma": 114.08}, "sites": [["C", "2i", 0.0054, 0.2235, 0.1803], ["C", "2i", 0.0475, 0.8412, 0.3614], ["C", "2i", 0.2268, 0.7454, 0.189], ["C", "2i", 0.2219, 0.8901, 0.309], ["C", "2i", 0.3866, 0.7973, 0.1393], ["C", "2i", 0.4101, 0.6624, 0.01], ["C", "2i", 0.4741, 0.8743, 0.6693], ["H", "2i", 0.0535, 0.1164, 0.7097], ["H", "2i", -0.04, 0.6871, 0.3302], ["H", "2i", 0.095, 0.6566, 0.6556], ["H", "2i", 0.1001, 0.9221, 0.501], ["H", "2i", 0.1566, 0.4937, 0.382], ["H", "2i", 0.1082, 0.5963, 0.1371], ["H", "2i", 0.1586, 0.1447, 0.0514], ["H", "2i", 0.2992, 0.382, 0.2102], ["H", "2i", 0.3913, 0.6907, 0.8902], ["H", "2i", 0.344, 0.9741, 0.8239], ["H", "2i", 0.3833, 0.4825, 0.5998], ["H", "2i", 0.404, 0.2973, 0.5472], ["H", "2i", 0.2971, 0.5138, -0.0233], ["H", "2i", 0.4388, 0.3194, 0.936], ["O", "2i", 0.1561, 0.9389, 0.8943], ["O", "2i", 0.3318, 0.7033, 0.6098], ["O", "2i", 0.4382, 0.41, 0.647], ["N", "2i", 0.0227, 0.3692, 0.3073], ["N", "2i", 0.1617, 0.2598, 0.1322], ["N", "2i", 0.3676, 0.075, 0.3785], ["N", "2i", 0.4677, 0.015, 0.7882]], "relaxed_in": "r²SCAN+rVV10", "starting_structure": "a measured one from the Crystallography Open Database"}, "values": {"r²SCAN_gap_without_the_coupling_eV": 3.48, "r²SCAN_gap_with_the_coupling_eV": 3.48, "valence_top_at": "zone-boundary point k = (0, 0.5, −0.5)", "conduction_bottom_at": "zone-boundary point k = (0, 0, 0.5)", "valence_spin_splitting_meV": 0, "valence_spin_splitting_coefficient_α_eV_Å": 0, "conduction_spin_splitting_meV": 0, "conduction_spin_splitting_coefficient_α_eV_Å": 0}, "ground_state": {"method": "r²SCAN+rVV10", "program": "dft", "energy_above_hull_meV_per_atom": 80, "magnetic_order": "none"}, "notes_on_the_results": {"notes": ["Without the coupling, neither edge is a threefold level that lies clear of the other bands, so no split-off energy is given.", "The remaining notes are on the crystal's structure and ground state.", "Its volume ends 8% smaller than in the measured structure from which it began. The calculation leaves out thermal and zero-point expansion."]}, "run_times": {"this_property": ["r²SCAN single point, 2 runs (56 atoms): 9 s (3×3×3 k-mesh) and 16 s (100 k-points) on 16 vCPUs (AMD EPYC).", "r²SCAN single point with band energies, 2 runs (56 atoms, 3×3×3 k-mesh): 9 s (bands at 22 k-points) and 12 s (bands at 69 k-points) on 16 vCPUs (AMD EPYC).", "r²SCAN+SOC single point with band energies (56 atoms, 3×3×3 k-mesh, with a search for the band edges over many further k-points): 21 s on 16 vCPUs (AMD EPYC).", "Together these used 18 vCPU-minutes."]}}